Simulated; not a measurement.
{"formula": "HfCrGa2", "space_group": "Pnma", "property": "magnetic ground state among collinear orders", "method": {"name": "r²SCAN", "program": "dft", "known_error": "On metals of V to Ni other than oxides and halides in our tests, it told rightly whether a magnet has a net moment or is an antiferromagnet in 82 of 96, made strong magnets' net moments 14% too large on average, and gave moments to 13 of 22 that have no magnetic order. Its competing phases and elements may have used any of our builds. Put on one zero, their energies agreed within 0.13 meV per atom in nine of ten, but about one magnetic run in fifty ended in another state."}, "notes": ["The moments are spins alone, and a site's is that within a sphere whose radius is about 0.4 of its atom's shortest bond.", "A label such as Hf2 counts that element's sites, in the structure's order.", "The values with spin–orbit coupling rest on a further run, with no atom moved and the spins started along c. All the others leave it out.", "r²SCAN puts the magnetic metals Cr, Fe and Co too low in energy beside many of their compounds, so one that has been made can seem unstable, most of all where that element is among its competing phases.", "Plain r²SCAN's moments in the antiferromagnetic metals that we tested were about right where the measured ones are large, but 1 to 2 μB too high where those are about 2 μB or less. Plain r²SCAN also gives moments, small or large, to many metals that have no magnetic order."], "caution": "Some of these results are doubtful; see the notes after them.", "values": {"magnetic_order": "antiferromagnetic", "kind_of_order_is_decided_in_this_method": true, "net_moment_μB_per_formula_unit": 0.0, "site_moments_μB": {"Hf2": [0.12, -0.12], "Cr1": [2.72, -2.72], "Cr2": [2.61, -2.61], "Ga2": [0.04, -0.04]}, "with_spin_orbit": {"sizes_of_spin_moments_μB": {"Cr": {"from": 2.6, "to": 2.72}}}, "without_it_on_the_same_k_points": {"sizes_of_spin_moments_μB": {"Cr": {"from": 2.6, "to": 2.73}}}, "list_of_orders": [{"order": "spins opposed in all of the Cr1–Cr2 pairs at 2.56 Å, none of the Cr2–Cr2 pairs at 4.24 Å and none at 4.59 Å", "energy_meV_per_magnetic_atom": 0}, {"order": "the ground state's order (spins opposed in all of the Cr1–Cr2 pairs at 2.56 Å, none of the Cr2–Cr2 pairs at 4.24 Å and all at 4.59 Å)", "energy_meV_per_magnetic_atom": 9.9}, {"order": "spins opposed in all of the Cr1–Cr2 pairs at 2.56 Å, none of the Cr2–Cr2 pairs at 4.24 Å and half at 4.59 Å", "energy_meV_per_magnetic_atom": 11.0}]}, "structure": {"cell": {"a": 10.087, "b": 8.472, "c": 9.198}, "sites": [["Hf", "4c", 0.1844, 0.25, 0.1657], ["Hf", "8d", 0.0468, 0.5204, 0.6654], ["Cr", "4a", 0, 0, 0], ["Cr", "8d", 0.2448, 0, 0.9235], ["Ga", "4c", 0.0941, 0.25, 0.8618], ["Ga", "4c", 0.1259, 0.25, 0.4784], ["Ga", "4c", 0.3838, 0.25, 0.9357], ["Ga", "4c", 0.4009, 0.25, 0.3769], ["Ga", "8d", 0.1847, 0.5804, 0.1764]], "relaxed_in": "r²SCAN", "starting_structure": "a calculated one from the Materials Project"}, "ground_state": {"method": "r²SCAN", "program": "dft", "energy_above_hull_meV_per_atom": 24}, "notes_on_the_results": {"notes": ["By their coarse meshes of k-points, the list's energies can be several meV off.", "Spins are opposed in all of the Cr1–Cr2 pairs at 2.57 Å.", "This is the lowest state found from 54 collinear starts. The list's distances and energies, per Cr, are from rougher runs with fewer k-points, on the structure relaxed from parallel spins. With the two compared states relaxed and with the full k-points, this state lies 5.1 meV per Cr below the state that parallel spins led to. The order that is lowest in the list ends 5.1 meV per Cr above this one. Some spins of a parallel start turned over by themselves, so there is no relaxed parallel state to compare with. The list leaves out further states, from +50 up.", "This order ends lower than in the list, after a relaxation that shifts atoms by up to 0.06 Å."]}}